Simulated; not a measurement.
{"formula": "Y2Mn3Ge4", "space_group": "Cmce", "property": "orbital make-up of the electronic states", "method": {"name": "r²SCAN, with Löwdin's projections of the states", "program": "our DFT code", "known_error": "In our tests on 61 crystals, our DFT code and VASP agreed within 0.05 eV on a centre and 1 point on a share nine times in ten, but another choice of orbitals often changes a share by 10 to 60% of itself, and typically moves a centre by 0.1 eV, or by 0.3 for an early metal's d and 0.7 for a metal's p."}, "notes": ["Our DFT code projects the states on free atoms' orbitals, made orthogonal by Löwdin's method, and our own script averages over energy, so counts and shares are approximate.", "A shell's centre is the mean energy of the middle 80% of its filled states, over all its element's atoms, and its marks are the means around their 10% and 90% points. Its count includes its share of the bonds, so a formally empty shell has one too.", "Energies are from the Fermi level, and states are counted down to −12 eV, or −17 for Y 4d, Ge 4s and Ge 4p. A shell may have gaps between its marks, so its centre is a mean and needn't be a level. Weight in a distant band can pull a mark far out, and the centre too.", "Densities of states are of both spins, and are converged to about 5%, except beside narrow peaks and in dips. Those at the Fermi level are averaged over about 0.1 eV, so beside a steep edge they take in its tail.", "The rest of the states lies in shells that aren't named, such as most elements' outer s, or in no orbital, as between the atoms. Most metals' empty p shells aren't projected on, so their neighbours' counts and shares take in part of that weight.", "The d shell of Y is wide enough to take in part of the neighbours' states, so its weight in the filled states and at the Fermi level can be too high.", "The remaining notes are on the crystal's structure and ground state.", "r²SCAN can give a metal moments that are too large, or that the real one lacks, and can choose the wrong order.", "r²SCAN's large moments on Mn made several metals' volumes over 5% too large in our tests."], "structure": {"cell": {"a": 5.821, "b": 15.117, "c": 7.512}, "sites": [["Y", "8f", 0, 0.1116, 0.4114], ["Mn", "4a", 0, 0, 0], ["Mn", "8e", 0.25, 0.2867, 0.25], ["Ge", "8e", 0.25, 0.4526, 0.25], ["Ge", "8f", 0, 0.1895, 0.0427]], "relaxed_in": "r²SCAN", "starting_structure": "a calculated one from the Alexandria database"}, "values": {"filled_shells": {"Y 4d": {"electrons_per_atom": 2.2, "centre_eV": -2.72, "lower_mark_eV": -8.1, "upper_mark_eV": -0.5}, "Mn 3d": {"electrons_per_atom": 5.6, "centre_eV": -3.02, "lower_mark_eV": -4.4, "upper_mark_eV": -1.1}, "Ge 4s": {"electrons_per_atom": 1.5, "centre_eV": -8.86, "lower_mark_eV": -10.5, "upper_mark_eV": -4.7}, "Ge 4p": {"electrons_per_atom": 3.2, "centre_eV": -2.95, "lower_mark_eV": -5.7, "upper_mark_eV": -0.9}}, "states_at_the_fermi_level_per_eV_per_atom": 0.37, "mean_states_per_eV_per_atom_in_ranges_from_the_fermi_level": {"−1.5 to 0 eV": 0.52, "−0.3 to 0 eV": 0.39, "0 to 0.3 eV": 0.44, "0 to 1.5 eV": 0.62}, "shares_at_the_fermi_level_percent": {"Mn 3d": 39, "Y 4d": 28, "Ge 4p": 23, "Ge 4s": 3, "the rest": 7}, "states_at_the_fermi_level_per_eV_per_atom_of_its_element": {"Y 4d": 0.47, "Mn 3d": 0.44, "Ge 4s": 0.021, "Ge 4p": 0.2}}, "ground_state": {"method": "r²SCAN", "program": "our DFT code", "energy_above_hull_meV_per_atom": 44, "magnetic_order": "ferrimagnetic"}, "notes_on_the_results": {"notes": ["Within 1.5 eV of the Fermi level the density of states, per eV and atom and averaged over about 0.1 eV, is highest (0.96) at +1.35 eV. Within 1.5 eV of the Fermi level it is lowest (0.37) at −0.05 eV."]}, "run_times": {"this_property": ["Our DFT code, r²SCAN single point with density of states (18 atoms, 245 k-points, 1,296-point k-mesh for the density of states, spin-polarised): 5.0 min on 16 vCPUs (Intel Xeon)."]}}